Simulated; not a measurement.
{"formula": "MnNiP2", "space_group": "Pmc2_1", "property": "orbital make-up of the electronic states", "method": {"name": "r²SCAN, with Löwdin's projections of the states", "program": "our DFT code", "known_error": "In our tests on 61 crystals, our DFT code and VASP agreed within 0.05 eV on a centre and 1 point on a share nine times in ten, but another choice of orbitals often changes a share by 10 to 60% of itself, and typically moves a centre by 0.1 eV, or by 0.3 for an early metal's d and 0.7 for a metal's p."}, "notes": ["Our DFT code projects the states on free atoms' orbitals, made orthogonal by Löwdin's method, and our own script averages over energy, so counts and shares are approximate.", "A shell's centre is the mean energy of the middle 80% of its filled states, over all its element's atoms, and its marks are the means around their 10% and 90% points. Its count includes its share of the bonds, so a formally empty shell has one too.", "Energies are from the Fermi level, and states are counted down to −12 eV, or −17 for P 3p. A shell may have gaps between its marks, so its centre is a mean and needn't be a level. Weight in a distant band can pull a mark far out, and the centre too.", "Densities of states are of both spins, and are converged to about 5%, except beside narrow peaks and in dips. Those at the Fermi level are averaged over about 0.1 eV, so beside a steep edge they take in its tail.", "The rest of the states lies in shells that aren't named, such as most elements' outer s, or in no orbital, as between the atoms. Most metals' empty p shells aren't projected on, so their neighbours' counts and shares take in part of that weight.", "The remaining notes are on the crystal's structure and ground state.", "r²SCAN can give a metal moments that are too large, or that the real one lacks, and can choose the wrong order."], "values": {"filled_shells": {"Mn 3d": {"electrons_per_atom": 5.9, "centre_eV": -2.77, "lower_mark_eV": -5.6, "upper_mark_eV": -0.7}, "Ni 3d": {"electrons_per_atom": 8.8, "centre_eV": -3.11, "lower_mark_eV": -5.2, "upper_mark_eV": -1.5}, "P 3p": {"electrons_per_atom": 3.6, "centre_eV": -5.14, "lower_mark_eV": -8.4, "upper_mark_eV": -2.0}}, "states_at_the_fermi_level_per_eV_per_atom": 0.35, "mean_states_per_eV_per_atom_in_ranges_from_the_fermi_level": {"−1.5 to 0 eV": 0.49, "−0.3 to 0 eV": 0.28, "0 to 0.3 eV": 0.5, "0 to 1.5 eV": 0.54}, "shares_at_the_fermi_level_percent": {"Mn 3d": 47, "P 3p": 22, "Ni 3d": 21, "the rest": 10}, "states_at_the_fermi_level_per_eV_per_atom_of_its_element": {"Mn 3d": 0.66, "Ni 3d": 0.3, "P 3p": 0.15}}, "structure": {"cell": {"a": 3.263, "b": 5.726, "c": 5.184}, "sites": [["Mn", "2a", 0, 0.0562, 0], ["Ni", "2b", 0.5, 0.4563, -0.0084], ["P", "2a", 0, 0.3233, 0.684], ["P", "2b", 0.5, 0.1718, 0.2989]], "relaxed_in": "r²SCAN", "starting_structure": "a calculated one from the Materials Project"}, "ground_state": {"method": "r²SCAN", "program": "our DFT code", "energy_above_hull_meV_per_atom": 53, "magnetic_order": "antiferromagnetic"}, "notes_on_the_results": {"notes": ["Within 1.5 eV of the Fermi level the density of states, per eV and atom and averaged over about 0.1 eV, is highest (0.75) at −1.00 eV. Within 1.5 eV of the Fermi level it is lowest (0.28) at −0.15 eV."]}, "run_times": {"this_property": ["Our DFT code, r²SCAN single point with density of states (16 atoms, 231 k-points, 1,560-point k-mesh for the density of states, spin-polarised): 2.9 min on 16 vCPUs (AMD EPYC)."]}}